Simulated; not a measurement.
{"formula": "Ca2Mg", "space_group": "I4/mmm", "property": "plasma frequency and Fermi velocity", "method": {"name": "r²SCAN", "program": "The DFT code and BoltzTraP2 26.3.1", "known_error": "In our tests on 28 metals, its plasma frequencies missed the measured ones by 13% in the median and were mostly too high, most of all in the magnets Fe and FeSn, at 1.7 and 2.6 times the measured."}, "notes": ["BoltzTraP2 interpolated the bands from 525 irreducible k-points. The sums over the Fermi surface are at 300 K, without spin–orbit coupling. The plasma frequency is Drude's, unscreened. All electrons are taken to have one mean free path λ, which isn't calculated. Correlations that make electrons heavier are left out."], "values": {"plasma_frequency_eV": 4.92, "rms_fermi_velocity_1e5_m_per_s": 6.13, "resistivity_times_mean_free_path_1e-16_ohm_m2": 13.3, "lowest_plasma_frequency_eV": 4.9, "highest_plasma_frequency_eV": 4.96, "resistivity_times_mean_free_path_along_best_axis_1e-16_ohm_m2": 13.1, "resistivity_times_mean_free_path_along_worst_axis_1e-16_ohm_m2": 13.4}, "structure": {"cell": {"a": 3.959, "c": 13.548}, "sites": [["Ca", "4e", 0, 0, 0.3529], ["Mg", "2a", 0, 0, 0]], "relaxed_in": "r²SCAN", "starting_structure": "a calculated one from the Alexandria database"}, "ground_state": {"method": "r²SCAN", "program": "dft", "energy_above_hull_meV_per_atom": 17, "magnetic_order": "none"}, "notes_on_the_results": {"notes": ["The plasma frequency is 4.90 eV in the ab plane and 4.96 along c, with a root mean square of 4.92. On their own k-mesh, these sums have 0.87 states per eV and atom at the Fermi level.", "The resistivity times λ is 13.4 × 10⁻¹⁶ Ω m² in the ab plane and 13.1 along c, with a harmonic mean of 13.3."]}, "run_times": {"this_property": ["r²SCAN single point with band energies, 5 runs (3 atoms, 400 k-points): from 7 s (bands at 87 k-points) to 10 s (bands at 320 k-points) on 4 vCPUs (AMD EPYC), summing to 45 s.", "BoltzTraP2, band interpolation and Boltzmann transport, 3 runs (3 atoms, 4 bands): from 12 s (87 irreducible k-points) to 13 s (525 irreducible k-points) on 4 vCPUs (AMD EPYC), summing to 38 s.", "Together these used 5.5 vCPU-minutes."]}}